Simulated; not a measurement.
{"formula": "Cu2HgSiTe4", "space_group": "I-42m", "property": "Seebeck coefficient against doping and temperature", "of": {"carriers": "electrons"}, "method": {"name": "Boltzmann equation at a constant relaxation time, on r²SCAN's bands with spin–orbit coupling and without rVV10", "program": "The DFT code and BoltzTraP2 26.3.1", "known_error": "In our tests on 18 doped crystals with gaps under 1 eV in r²SCAN, it missed 76 measured coefficients by 24 μV/K in the median, and nine in ten by under 100."}, "notes": ["BoltzTraP2 interpolated the bands from 187 k-points that symmetry leaves distinct, and misses further points near the edges by about 1 meV.", "The undoped values hang on the gap, and the coefficient above all on the assumption that electrons and holes have the same relaxation time.", "Each mass is that of one parabolic band with as many electrons and the same conductivity or Seebeck coefficient. Those are of the electrons alone, and count the undoped crystal's own among them.", "The values without an axis are for grains of all orientations side by side.", "While one sign of carrier conducts, the coefficient depends on how the relaxation time changes with energy, and not on its length. The second set of values has scattering in proportion to the density of states, which in doped crystals missed measurements by more, nearly always falling short, and sometimes had the wrong sign.", "The highest power factor is sought among the dopings of 10¹⁷ to 10²¹ per cm³ that give the coefficient the carriers' own sign, and leave the Fermi level within 0.5 eV of the gap.", "Doping only moves the Fermi level in the static crystal's bands, which is crude at 10²¹ per cm³. Phonon drag and polarons are left out, and whether the crystal can be so doped or so heated isn't calculated.", "The remaining notes are on the crystal's structure and ground state.", "The ground state's two gaps alone don't show whether spin–orbit coupling has inverted the bands.", "r²SCAN+rVV10 puts Cu's and Ag's filled d levels too high, so such a compound's gap is typically 0.6 to 1.1 eV too narrow, and can close.", "With spin–orbit coupling a gap in r²SCAN+rVV10 is usually too narrow, unless the bands are inverted, so it needn't be nearer the real one than the gap without."], "caution": "Some of these results are doubtful; see the notes after them.", "structure": {"cell": {"a": 6.117, "c": 11.78}, "sites": [["Cu", "4d", 0, 0.5, 0.25], ["Hg", "2a", 0, 0, 0], ["Si", "2b", 0, 0, 0.5], ["Te", "8i", 0.2295, 0.2295, 0.3646]], "relaxed_in": "r²SCAN+rVV10", "starting_structure": "a calculated one from the Materials Project"}, "values": {"net_doping_per_cm3": [1e+18, 1e+19, 1e+20, 1e+21], "seebeck_coefficient_microvolt_per_K": {"300 K": [-293, -153, -48, null], "600 K": [-129, -197, -95, null], "900 K": [-96, -139, -133, null]}, "seebeck_coefficient_with_scattering_by_density_of_states_microvolt_per_K": {"300 K": [-258, -102, -14, null], "600 K": [-180, -155, -37, null], "900 K": [-142, -140, -61, null]}, "seebeck_coefficient_by_axis_microvolt_per_K": {"a": {"300 K": [-299, -153, -49, null], "600 K": [-155, -204, -96, null], "900 K": [-122, -158, -137, null]}, "c": {"300 K": [-270, -152, -46, null], "600 K": [-49, -172, -88, null], "900 K": [-14, -74, -116, null]}}, "conductivity_over_relaxation_time_1e18_per_ohm_m_s": {"300 K": [0.18, 1.6, 13, null], "600 K": [0.95, 1.8, 13, null], "900 K": [2.7, 3.2, 12, null]}, "conductivity_over_relaxation_time_by_axis_1e18_per_ohm_m_s": {"a": {"300 K": [0.22, 1.9, 16, null], "600 K": [1.1, 2.1, 15, null], "900 K": [3.1, 3.7, 14, null]}, "c": {"300 K": [0.12, 1.0, 8.2, null], "600 K": [0.69, 1.1, 7.7, null], "900 K": [2.0, 2.2, 7.0, null]}}, "undoped_seebeck_coefficient_microvolt_per_K": {"300 K": -151, "600 K": -107, "900 K": -90}, "undoped_seebeck_coefficient_with_scattering_by_density_of_states_microvolt_per_K": {"300 K": -276, "600 K": -178, "900 K": -142}, "undoped_seebeck_coefficient_by_axis_microvolt_per_K": {"a": {"300 K": -190, "600 K": -136, "900 K": -117}, "c": {"300 K": -36, "600 K": -20, "900 K": -6}}, "undoped_conductivity_over_relaxation_time_1e18_per_ohm_m_s": {"300 K": 0.073, "600 K": 0.9, "900 K": 2.7}, "undoped_conductivity_over_relaxation_time_by_axis_1e18_per_ohm_m_s": {"a": {"300 K": 0.081, "600 K": 1.0, "900 K": 3.1}, "c": {"300 K": 0.056, "600 K": 0.67, "900 K": 2.0}}, "undoped_carriers_of_each_sign_per_cm3": {"300 K": 3.1e+17, "600 K": 4.2e+18, "900 K": 1.4e+19}, "fermi_level_above_the_conduction_band_bottom_eV": {"300 K": [-0.03, 0.05, 0.23, null], "600 K": [-0.04, 0.02, 0.22, null], "900 K": [-0.02, 0.0, 0.19, null]}, "conductivity_mass_in_electron_masses": {"300 K": [0.17, 0.17, 0.21, null], "600 K": [0.19, 0.19, 0.22, null], "900 K": [0.21, 0.21, 0.24, null]}, "seebeck_mass_in_electron_masses": {"300 K": [0.28, 0.29, 0.35, null], "600 K": [0.31, 0.31, 0.36, null], "900 K": [0.34, 0.35, 0.39, null]}, "highest_power_factor_over_relaxation_time_1e10_W_per_m_K2_s": {"300 K": 3.9, "600 K": 12, "900 K": 22}, "doping_at_that_power_factor_per_cm3": {"300 K": 2e+19, "600 K": 7e+19, "900 K": 2e+20}, "seebeck_coefficient_at_that_power_factor_microvolt_per_K": {"300 K": -118, "600 K": -112, "900 K": -107}, "gap_of_these_bands_eV": 0.15}, "ground_state": {"method": "r²SCAN+rVV10", "program": "dft", "energy_above_hull_meV_per_atom": 0, "magnetic_order": "none"}, "notes_on_the_results": {"notes": ["The undoped crystal's own electrons and holes change the coefficient by 10 μV/K or more up to 10¹⁸ per cm³ at 300 K, up to 10¹⁹ at 600 K and up to 10¹⁹ at 900 K, and the second set's often at heavier doping and lower temperature too. Those values hang on the gap, and on giving electrons and holes the same relaxation time. r²SCAN usually makes a gap too narrow. HSE06 gives these bands a gap of 0.65 eV.", "The bands have a gap of 0.15 eV, against a gap of 0.31 eV without spin–orbit coupling.", "Within 0.3 eV of their bottom, the conduction bands have minima at the zone-boundary point k = (0.5, 0.5, 0) (2 valleys) and at Γ (one valley, 0.05 eV higher). Here k is in the reciprocal axes of the conventional cell. Valleys with a barrier of under 15 meV between them count as one.", "A null Seebeck coefficient at one doping is where the Fermi level would lie over 0.5 eV beyond the gap, which wasn't calculated."]}, "run_times": {"this_property": ["r²SCAN single point, 2 runs (8 atoms): 4 s (75 k-points) and 18 s (200 k-points) on 4 vCPUs (AMD EPYC).", "r²SCAN single point with band energies, 3 runs (8 atoms, 5×5×5 k-mesh): from 13 s (bands at 3 k-points) to 21 s (bands at 7 k-points) on 4 vCPUs, summing to 51 s.", "r²SCAN+SOC single point with band energies, 4 runs (8 atoms, 5×5×5 k-mesh): from 27 s (bands at 27 k-points) to 62 s (bands at 77 k-points) on 16 vCPUs (AMD EPYC), summing to 3.0 min.", "BoltzTraP2, band interpolation and Boltzmann transport (8 atoms, 12 bands, 187 irreducible k-points): 10 s on 4 vCPUs (AMD EPYC).", "BoltzTraP2, band interpolation and search for valleys (8 atoms, 12 bands, 187 irreducible k-points): 8 s on 4 vCPUs (AMD EPYC).", "Together these used 54 vCPU-minutes."]}}